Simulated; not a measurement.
{"material": "amorphous SiO₂/largely crystalline HfO₂ with an oxide layer of 50% Gd and 50% Sm", "family": "dipole layers between amorphous silica and largely crystalline hafnia", "design": {"dopant": "Sm", "codopant": "Gd", "share": 50}, "added_cations_1e14_per_cm2": {"Gd": 3.63, "Sm": 3.63}, "method": "Learned potentials made this structure. NEP89 quenched the two films, and PET-MAD relaxed them, and then, with every mass set to 25 u, melted the middle of the stack at 5000 K, held it at 3200 K for 4.5 ps, cooled it to 1400 K in 9 ps and then to 100 K, and relaxed it. r²SCAN in VASP at 420 eV (PAW, Γ point, dipole correction) then relaxed it for up to 12 steps, towards 0.12 eV/Å. Atoms tagged 0 stayed where the potentials put them, and those tagged 2 moved as one body. A threshold shift is the vacuum step of a blank, which is the same stack with a layer of HfO₂, less this stack's. The learned potential is poor for open 4f shells, so it melted Y in place of Gd, and only the DFT relaxation tells the two apart. There Gd is trivalent, with its 4f electrons held in the core, so their levels are left out of the gap. The learned potential is poor for open 4f shells, so it melted Y in place of Sm, and only the DFT relaxation tells the two apart. There Sm is trivalent, with its 4f electrons held in the core, so their levels are left out of the gap. Our DFT code has no PAW file of Eu, Gd or Yb with 4f in the core, so VASP calculated these cells. The undoped ones are our DFT code's.", "check_against_measurements": "This method missed its check: for six elements, differences between mean shifts were 0.32 V off, where 0.25 was allowed and predicting no change gives 0.44. That supports a large change's direction, and not its size. The other quantities are unchecked. Measured with Gd alone, in other stacks: about −0.35 V from a cap of unknown dose, though +0.11 V without the gate's silicon overlayer (Caraveo-Frescas et al., Applied Physics Letters, 2012). No measured shift was compared for Sm.", "limits": "There is no silicon channel, gate metal or fixed charge, and the layer was put at the interface by hand. The potentials have no explicit long-range electrostatics. PET-MAD's energies favour large dipoles more than r²SCAN's do, so it probably exaggerates differences between layers. The slab's free faces can set its gap. The melt's height is fixed by an assumed volume for each oxide, which the added thickness mostly repeats.", "note": "This is one small glass. Its step scatters from glass to glass by 0.6 to 1.2 V, depending on the layer, so only the mean of many is a prediction. A state's shares are of its weight inside VASP's PAW spheres, and another division would give other shares.", "caution": "Some of these results are doubtful; see the notes after them.", "zero_of_the_shifts": "The blank only adds HfO₂ to HfO₂, which should shift nothing, yet its vacuum step lies 0.26 ± 0.05 V from that of the stack with no layer, for an unknown cause. So the zero of these shifts is unsure by about that much, and those from the blank were mostly more negative than the measured ones.", "threshold_shift_of_all_cells_V": {"mean": -0.564, "standard_error": 0.083, "cells": 127, "mean_from_the_stack_with_no_layer": -0.296}, "r2SCAN": {"vacuum_step_hafnia_less_silica_eV": 0.264, "slab_gap_eV": 3.737, "highest_filled_state_shares": {"O": 0.93, "Si": 0.0, "Hf": 0.02, "Gd": 0.03, "Sm": 0.03}, "lowest_empty_state_shares": {"O": 0.58, "Si": 0.34, "Hf": 0.0, "Gd": 0.02, "Sm": 0.06}, "threshold_shift_V": -1.262, "largest_force_left_eV_per_angstrom": 0.349, "dopants": {"Gd": {"effective_coordination_number": 5.45, "oxygen_bond_angstrom": 2.285, "share_of_its_oxygens_on_Si": 0.33, "share_of_its_oxygens_on_Hf": 0.75}, "Sm": {"effective_coordination_number": 4.84, "oxygen_bond_angstrom": 2.311, "share_of_its_oxygens_on_Si": 0.55, "share_of_its_oxygens_on_Hf": 0.5}}, "Si_O_Si_bridges": 42, "oxygens_on_one_Si": 12, "O_O_bonds": 0}, "structure_from_the_learned_potentials": {"cell_angstrom": [10.5, 10.5, 30.0], "elements": "O O Si Si Si Si O Si O O O Si O O O O O O O O Si Si Si Si O O O O O O O Si O O O O O O Si O Si O O O Si Si Si Si O O Si Si Si O O O Si O O O O O O Si Si Si O O O O O O Hf O O O Hf O Hf O O Hf Hf O Hf O O O O Hf O Hf Hf O O O O O O O O O O O O O O O O Hf O O Hf Hf O Hf O O O O Hf Hf Hf O Hf Hf Hf Hf O O O O O O Hf O O O O Hf Hf O O Hf O Gd Sm O O Gd O Sm Gd Sm O O Gd O O Sm O O O O", "tags": "01000011111001110101001001000010001001101101101111101111101100010011000011211122222122212221112211222121211111121222211212121221121122211211212111111111111111111111", "positions_angstrom": [[1.488, 1.186, 7.222], [3.304, 0.236, 12.915], [5.208, 3.607, 6.566], [2.001, 6.512, 8.787], [0.108, 1.765, 7.917], [2.524, 10.424, 6.996], [9.536, 2.679, 11.573], [8.496, 6.296, 15.874], [5.119, 0.636, 15.03], [4.932, 7.338, 11.603], [7.128, 7.081, 16.091], [10.142, 4.735, 8.216], [2.964, 9.984, 8.515], [9.163, 0.074, 10.764], [4.542, 9.566, 10.507], [9.866, 6.852, 16.508], [0.076, 7.246, 5.423], [8.75, 6.165, 14.264], [6.92, 10.474, 6.435], [7.049, 8.9, 10.971], [5.449, 0.636, 6.769], [6.545, 5.991, 6.708], [7.095, 3.686, 16.822], [3.738, 6.014, 6.431], [5.057, 3.62, 8.183], [6.405, 3.555, 10.187], [7.717, 6.801, 5.952], [5.443, 2.107, 6.089], [2.614, 6.814, 5.598], [1.752, 9.341, 6.064], [2.522, 7.031, 10.228], [5.653, 4.68, 9.246], [9.348, 0.839, 7.407], [1.266, 7.563, 7.791], [0.821, 5.544, 13.917], [9.539, 5.99, 7.396], [3.376, 6.123, 8.016], [4.132, 1.618, 10.161], [10.04, 4.19, 11.181], [9.103, 8.836, 6.537], [5.543, 8.818, 11.543], [1.193, 4.069, 11.646], [10.342, 3.314, 7.436], [0.303, 1.709, 9.508], [5.746, 2.179, 10.804], [9.23, 7.217, 6.352], [4.422, 10.158, 13.94], [10.02, 6.408, 13.31], [4.501, 5.24, 10.235], [9.45, 4.392, 9.66], [10.212, 1.297, 10.982], [4.172, 0.146, 9.394], [1.905, 4.803, 12.992], [5.16, 2.416, 12.254], [9.608, 5.532, 11.962], [3.042, 5.803, 12.423], [3.754, 6.373, 11.103], [7.96, 9.428, 8.632], [0.966, 0.823, 11.869], [5.554, 9.414, 13.043], [6.523, 4.466, 6.14], [3.907, 4.44, 6.003], [3.986, 0.092, 6.249], [7.728, 10.125, 10.148], [1.427, 7.761, 6.174], [8.323, 10.082, 7.205], [7.283, 3.199, 18.415], [6.788, 0.952, 10.464], [5.176, 6.732, 6.241], [1.083, 5.178, 8.827], [6.45, 5.825, 8.358], [5.37, 0.556, 8.388], [5.702, 9.53, 19.244], [2.319, 0.273, 20.915], [7.47, 4.174, 22.755], [2.24, 8.067, 20.761], [2.136, 4.208, 19.162], [9.25, 8.056, 20.594], [7.471, 7.955, 24.134], [0.475, 6.709, 22.553], [3.97, 4.18, 22.765], [5.721, 5.291, 23.038], [3.969, 7.958, 24.14], [5.615, 5.523, 20.946], [5.721, 0.047, 23.047], [0.471, 4.179, 22.764], [9.22, 1.41, 24.527], [3.925, 3.159, 18.868], [2.22, 1.414, 24.534], [3.97, 2.71, 24.158], [5.721, 1.412, 24.524], [0.454, 6.97, 20.471], [7.48, 7.018, 20.446], [5.76, 2.82, 20.597], [2.221, 9.107, 24.571], [2.22, 3.859, 24.577], [7.215, 0.492, 18.753], [0.657, 0.4, 18.943], [9.217, 3.855, 24.576], [0.473, 9.433, 22.754], [3.963, 1.461, 22.571], [3.928, 0.38, 18.8], [2.219, 6.664, 24.518], [8.34, 4.728, 16.544], [7.469, 1.457, 22.569], [9.08, 2.836, 20.471], [4.092, 5.723, 18.822], [5.672, 0.307, 20.884], [5.55, 9.539, 17.108], [3.801, 0.052, 16.612], [1.944, 4.551, 17.135], [3.958, 6.709, 22.554], [5.628, 4.363, 19.256], [0.472, 7.957, 24.139], [5.723, 9.102, 24.566], [2.221, 0.052, 23.052], [7.471, 9.429, 22.748], [0.687, 8.237, 18.775], [9.233, 5.584, 20.874], [3.969, 9.434, 22.755], [2.231, 9.501, 19.303], [0.47, 2.71, 24.159], [0.781, 0.821, 16.77], [9.222, 6.66, 24.506], [7.453, 1.666, 20.414], [9.22, 5.29, 23.038], [2.22, 5.297, 23.043], [3.949, 6.928, 20.476], [0.602, 5.695, 18.908], [5.724, 3.856, 24.577], [7.328, 8.383, 18.862], [3.528, 6.283, 15.99], [5.719, 6.662, 24.505], [0.472, 1.462, 22.572], [7.47, 2.708, 24.155], [9.173, 0.349, 20.839], [7.124, 2.401, 15.909], [9.219, 9.1, 24.564], [0.612, 0.447, 14.891], [0.365, 1.756, 20.427], [9.222, 0.046, 23.047], [7.225, 5.704, 18.96], [7.469, 6.703, 22.551], [3.928, 1.721, 20.421], [5.648, 4.478, 16.904], [9.21, 4.453, 18.961], [7.256, 0.37, 16.429], [3.935, 8.299, 18.786], [2.717, 1.744, 16.455], [9.246, 9.539, 18.964], [2.28, 5.498, 20.858], [1.418, 6.696, 17.002], [1.313, 9.686, 13.451], [2.974, 2.145, 12.112], [2.013, 9.72, 17.102], [2.672, 3.629, 13.79], [3.535, 4.018, 15.958], [0.052, 7.904, 13.124], [2.164, 2.772, 20.675], [5.221, 6.979, 17.044], [5.662, 8.068, 20.708], [0.487, 3.004, 18.758], [3.416, 9.291, 14.908], [9.345, 0.149, 16.955]]}, "structure_after_r2SCAN": {"cell_angstrom": [10.5, 10.5, 30.0], "elements": "O O Si Si Si Si O Si O O O Si O O O O O O O O Si Si Si Si O O O O O O O Si O O O O O O Si O Si O O O Si Si Si Si O O Si Si Si O O O Si O O O O O O Si Si Si O O O O O O Hf O O O Hf O Hf O O Hf Hf O Hf O O O O Hf O Hf Hf O O O O O O O O O O O O O O O O Hf O O Hf Hf O Hf O O O O Hf Hf Hf O Hf Hf Hf Hf O O O O O O Hf O O O O Hf Hf O O Hf O Gd Sm O O Gd O Sm Gd Sm O O Gd O O Sm O O O O", "tags": "01000011111001110101001001000010001001101101101111101111101100010011000011211122222122212221112211222121211111121222211212121221121122211211212111111111111111111111", "positions_angstrom": [[1.488, 1.186, 7.222], [3.058, 0.188, 13.023], [5.208, 3.607, 6.566], [2.001, 6.512, 8.787], [0.108, 1.765, 7.917], [2.524, 10.424, 6.996], [9.375, 2.677, 11.502], [8.13, 5.85, 15.891], [4.704, 0.313, 15.238], [4.863, 7.31, 11.602], [6.734, 6.612, 15.943], [10.142, 4.735, 8.216], [2.964, 9.984, 8.515], [9.087, 0.051, 10.751], [4.482, 9.59, 10.541], [9.361, 6.437, 16.738], [0.076, 7.246, 5.423], [8.615, 5.811, 14.327], [6.92, 10.474, 6.435], [6.946, 8.921, 11.015], [5.449, 0.636, 6.769], [6.545, 5.991, 6.708], [6.716, 3.171, 16.697], [3.738, 6.014, 6.431], [5.057, 3.62, 8.183], [6.391, 3.557, 10.198], [7.717, 6.801, 5.952], [5.443, 2.107, 6.089], [2.614, 6.814, 5.598], [1.752, 9.341, 6.064], [2.496, 7.004, 10.24], [5.653, 4.68, 9.246], [9.348, 0.839, 7.407], [1.266, 7.563, 7.791], [0.697, 5.539, 13.896], [9.539, 5.99, 7.396], [3.376, 6.123, 8.016], [4.117, 1.639, 10.097], [9.898, 4.194, 11.172], [9.103, 8.836, 6.537], [5.436, 8.806, 11.598], [1.032, 4.095, 11.629], [10.342, 3.314, 7.436], [0.273, 1.684, 9.516], [5.715, 2.18, 10.81], [9.23, 7.217, 6.352], [4.093, 9.955, 14.021], [9.794, 6.298, 13.37], [4.474, 5.222, 10.212], [9.394, 4.427, 9.626], [10.096, 1.3, 10.978], [4.172, 0.146, 9.394], [1.775, 4.768, 12.992], [5.096, 2.352, 12.25], [9.413, 5.502, 11.966], [2.98, 5.677, 12.4], [3.71, 6.312, 11.121], [7.96, 9.428, 8.632], [0.767, 0.814, 11.952], [5.316, 9.351, 13.108], [6.523, 4.466, 6.14], [3.907, 4.44, 6.003], [3.986, 0.092, 6.249], [7.654, 10.108, 10.154], [1.427, 7.761, 6.174], [8.323, 10.082, 7.205], [6.859, 2.57, 18.249], [6.743, 0.956, 10.43], [5.176, 6.732, 6.241], [1.083, 5.178, 8.827], [6.45, 5.825, 8.358], [5.37, 0.556, 8.388], [5.28, 8.871, 19.296], [1.922, -0.395, 20.965], [7.043, 3.468, 22.772], [1.826, 7.377, 20.817], [1.757, 3.539, 19.149], [8.825, 7.325, 20.588], [7.044, 7.249, 24.151], [0.049, 6.003, 22.57], [3.544, 3.474, 22.782], [5.294, 4.585, 23.055], [3.542, 7.252, 24.157], [5.2, 4.818, 20.954], [5.294, -0.659, 23.064], [0.044, 3.473, 22.781], [8.794, 0.703, 24.544], [3.534, 2.499, 18.939], [1.793, 0.708, 24.551], [3.544, 2.004, 24.175], [5.294, 0.705, 24.541], [0.044, 6.262, 20.508], [7.045, 6.322, 20.475], [5.412, 2.13, 20.554], [1.794, 8.4, 24.588], [1.794, 3.153, 24.594], [6.813, -0.19, 18.835], [0.232, -0.334, 19.072], [8.79, 3.149, 24.593], [0.047, 8.727, 22.771], [3.536, 0.755, 22.588], [3.519, -0.26, 18.887], [1.792, 5.958, 24.535], [7.936, 4.263, 16.474], [7.042, 0.751, 22.586], [8.687, 2.121, 20.378], [3.651, 5.032, 18.857], [5.25, -0.371, 20.932], [5.095, 8.973, 17.162], [3.365, -0.468, 16.721], [1.552, 3.95, 17.153], [3.532, 6.003, 22.571], [5.232, 3.685, 19.248], [0.046, 7.25, 24.156], [5.296, 8.396, 24.583], [1.794, -0.654, 23.069], [7.044, 8.723, 22.765], [0.328, 7.546, 18.841], [8.793, 4.866, 20.888], [3.542, 8.728, 22.772], [1.832, 8.828, 19.377], [0.044, 2.003, 24.176], [0.382, 0.497, 17.064], [8.795, 5.953, 24.523], [7.067, 0.935, 20.497], [8.794, 4.584, 23.055], [1.793, 4.59, 23.06], [3.527, 6.24, 20.512], [0.198, 4.97, 18.963], [5.297, 3.15, 24.594], [6.851, 7.677, 18.872], [3.135, 5.733, 15.984], [5.292, 5.956, 24.522], [0.046, 0.755, 22.589], [7.044, 2.002, 24.172], [8.756, -0.359, 20.886], [6.822, 1.94, 15.724], [8.792, 8.394, 24.581], [0.251, 0.359, 15.11], [-0.06, 1.046, 20.468], [8.795, -0.66, 23.064], [6.799, 5.039, 18.964], [7.042, 5.997, 22.568], [3.523, 1.066, 20.473], [5.257, 3.926, 16.85], [8.789, 3.787, 18.904], [6.887, -0.096, 16.478], [3.514, 7.646, 18.858], [2.386, 1.254, 16.633], [8.833, 8.788, 18.916], [1.872, 4.8, 20.878], [1.043, 6.145, 17.023], [0.967, 9.65, 13.63], [2.823, 2.071, 12.034], [1.596, 9.23, 17.183], [2.453, 3.519, 13.754], [3.188, 3.436, 15.966], [-0.326, 7.84, 13.257], [1.696, 2.093, 20.633], [4.878, 6.42, 17.081], [5.235, 7.382, 20.742], [0.127, 2.161, 18.556], [3.024, 8.995, 14.828], [9.012, -0.349, 17.056]]}, "notes_on_the_results": {"known_limit": "Where our DFT code holds a lanthanide's 4f shell in the core, it uses pslibrary's PAW files with an added f projector. That projector was set by agreement with VASP, so a repeat in VASP isn't wholly independent. "}, "run_times": ["melt and quench of 2 cells with the learned potential PET-MAD, 64 runs (164 atoms): 3,923 to 6,856 s each on 4 vCPUs (AMD EPYC).", "r²SCAN relaxation in VASP, 127 runs (164 atoms): 1,276 to 7,498 s each on 16 vCPUs (AMD EPYC, Intel Xeon).", "HSE06 single point in VASP, 4 runs (164 atoms): 1,474 to 2,266 s each on 16 vCPUs (AMD EPYC)."]}